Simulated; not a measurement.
{"title": "The resistivity that dilute N adds to RhSi (B20)", "method": "Plane-wave PAW DFT in our DFT code, at 570 eV with a Fermi–Dirac smearing of 0.1 eV. In a small cell of 64 sites, r²SCAN relaxed each defect from one or more shaken starts with no symmetry, and the lowest end was searched for lower electronic and magnetic states in each functional but LAK, which is run without spin, and only where r²SCAN finds no moment. A moment that gains under 0.01 eV is dropped. That form, and up to two within 0.2 eV of it, were then relaxed with their symmetry held in a large cell of 216 sites at the crystal's own lattice, which chose between them. The resistivity is that of a lone defect in the infinite metal, to all orders in the large cell's self-consistent potential (on 3×3×3 k-points), and is averaged over its equivalent sites and orientations. One at.% is one defect for each 100 of the crystal's atoms. PBEsol, RPBE and LAK take the same structure, scaled to their own volume of the crystal. It's the cold, dilute limit, with no phonons, clusters or Kondo effect, and with no spin–orbit coupling unless that is named.", "our tests": "In our r²SCAN tests on about ten symmetric defects in six good metals, a denser mesh or a smearing of 0.04 eV changed the resistivity by at most 2%, and a cell of half the size by at most 4% (or 5% for one very weak scatterer). On 28 impurities' places, about twice as many fresh starts of the same kinds found nothing lower by more than about 0.01 eV, but other kinds of start often did. The functionals' spread is no bound on the error. Every guest between the sites also had a separate search, which began with it in a host atom's place. That found a lower form for about one in twelve, all in compounds, and their records give that form or tell of it. About half of all the guests between the sites also had a wider search in VASP, which led to a form lower than ours for about 4% of them, so some of the rest probably have one too. Where H, B, C, N, O, F, P, S, Cl or Ar stands for a host atom, it was also searched from farther off that site. That found a lower form or pair at about one site in five, as their records say. Other guests had that search only in a few roomy hosts. About 600 of the searched sites also had a wider search in VASP, which led to a still lower form or pair at about 4% of them, so some of the rest probably have one too.", "lab check": "This method passed its lab check on elemental metals. The main method differed from the measured residual resistivities of 67 solutes and vacancies, in 12 elemental metals, by 30% on average, where our limit for passing is 35%. The 6 vacancies were off by a factor of 1.6 on average (5 too high), and the 12 solutes in cobalt by a factor of 1.6 on average (11 too low). The worst was a magnetic solute, too low by a factor of 4.9 in r²SCAN, but within a quarter in three other functionals. The main method differed from 6 less certain values, among them Ru's only two, by a factor of 2.3 on average. We found no measurement for Rh, Ir or a compound.", "host": {"formula": "RhSi", "structure": "B20", "space group": "P2_13 (198)", "a, b and c in r²SCAN, Å": [4.683, 4.683, 4.683]}, "defects": [{"defect": "N between the sites", "the added resistivity in the dilute limit, in µΩ·cm per at.%, as a mean over directions": {"r²SCAN": 449.0, "PBEsol": 429.0, "RPBE": 405.0, "LAK": 455.0}, "the methods' range, as % of their mean": 12, "that resistivity from the small cell, in r²SCAN": {"relaxed": 324.0}, "the relaxed defect, in r²SCAN": {"nearest atoms' distances from it, Å (and those of their sites in the perfect crystal)": ["1 Si at 1.73 (1.38)", "1 Si at 1.74 (1.62)", "1 Rh at 2.02 (1.74)", "1 Rh at 2.10 (1.87)"], "largest move of a host atom, Å": 0.39, "swelling of the crystal at a fixed number of sites, Å³, from the stress": 10.9, "Bader charge, e": -1.89, "host atoms' median Bader charges, e": {"Si": 0.81, "Rh": -0.81}}, "search": {"starts": 7, "of which ended in this form": 6, "next lowest ends, in r²SCAN": [{"eV higher, in the small cell": 1.98, "nearest atoms": {"Si": 1, "Rh": 3}, "shortest distance, Å": 1.66}]}, "doubts": ["Some of these results are doubtful; see the notes after them."], "notes_on_the_results": {"doubts": ["Defects add very much in this crystal, as they do in semimetals. The value is only the slope at vanishing concentration, with the pure, cold crystal's Fermi level. A whole at.% would shift and blur the bands, and may add far less, as it may at room temperature.", "The small cell's value is 28% lower, so the large one's may not have converged."]}}, {"defect": "N bound to a vacancy on the Si site", "the added resistivity in the dilute limit, in µΩ·cm per at.%, as a mean over directions": {"r²SCAN": 323.0, "PBEsol": 323.0, "RPBE": 318.0, "LAK": 318.0}, "the methods' range, as % of their mean": 2, "that resistivity from the small cell, in r²SCAN": {"relaxed": 343.0, "with the host's atoms left on their sites": 389.0}, "the relaxed defect, in r²SCAN": {"nearest atoms' distances from it, Å (and those of their sites in the perfect crystal)": ["1 Si at 1.72 (1.51)", "1 Rh at 2.01 (1.83)", "1 Rh at 2.08 (2.10)"], "largest move of a host atom, Å": 0.22, "distance from the site's middle, Å": 1.42, "swelling of the crystal at a fixed number of sites, Å³, from the stress": 4.1, "Bader charge, e": -1.46, "host atoms' median Bader charges, e": {"Si": 0.81, "Rh": -0.81}}, "search": {"starts": 7, "of which ended in this form": 3, "next lowest ends, in r²SCAN": [{"eV higher, in the small cell": 0.62, "nearest atoms": {"Rh": 3}, "shortest distance, Å": 2.03}, {"eV higher, in the small cell": 2.0, "nearest atoms": {"Si": 1, "Rh": 3}, "shortest distance, Å": 1.74}]}, "doubts": ["Some of these results are doubtful; see the notes after them."], "notes_on_the_results": {"doubts": ["Defects add very much in this crystal, as they do in semimetals. The value is only the slope at vanishing concentration, with the pure, cold crystal's Fermi level. A whole at.% would shift and blur the bands, and may add far less, as it may at room temperature."]}}, {"defect": "N bound to a vacancy on the Rh site", "the added resistivity in the dilute limit, in µΩ·cm per at.%, as a mean over directions": {"r²SCAN": 489.0, "PBEsol": 488.0, "RPBE": 449.0, "LAK": 474.0}, "the methods' range, as % of their mean": 8, "that resistivity from the small cell, in r²SCAN": {"relaxed": 501.0, "with the host's atoms left on their sites": 513.0}, "the relaxed defect, in r²SCAN": {"nearest atoms' distances from it, Å (and those of their sites in the perfect crystal)": ["1 Si at 1.76 (1.46)", "1 Si at 1.82 (2.65)", "1 Si at 1.87 (2.07)", "1 Rh at 2.12 (2.06)"], "largest move of a host atom, Å": 0.86, "distance from the site's middle, Å": 1.2, "swelling of the crystal at a fixed number of sites, Å³, from the stress": 2.5, "Bader charge, e": -2.15, "host atoms' median Bader charges, e": {"Si": 0.81, "Rh": -0.81}}, "search": {"starts": 7, "of which ended in this form": 2, "next lowest ends, in r²SCAN": [{"eV higher, in the large cell": 0.07, "nearest atoms": {"Si": 3, "Rh": 1}, "shortest distance, Å": 1.77}, {"eV higher, in the large cell": 0.09, "nearest atoms": {"Si": 3, "Rh": 1}, "shortest distance, Å": 1.79}, {"eV higher, in the small cell": 0.21, "nearest atoms": {"Si": 2}, "shortest distance, Å": 1.7}]}, "doubts": ["Some of these results are doubtful; see the notes after them."], "notes_on_the_results": {"doubts": ["Defects add very much in this crystal, as they do in semimetals. The value is only the slope at vanishing concentration, with the pure, cold crystal's Fermi level. A whole at.% would shift and blur the bands, and may add far less, as it may at room temperature.", "A host atom has moved 0.86 Å from its site, so the name says only how the defect began, and the method is less reliable for it."]}}], "where it sits": {"about": "Each place's energy over the lowest one's, in eV, with any host atom that it replaces returned to the crystal. Vibrations are left out, and this doesn't say how much dissolves. The energies depend on the host's chemical potentials, and are given at the two outer bounds, where one of its own point defects costs nothing. A compound that forms a second phase first can stop an eV or more short of either. A functional is left out if those defects lack it, or if in it they would form by themselves. A place that is lowest at both bounds is lowest at any composition, and otherwise these don't settle it.", "at the bound that is rich in Rh": {"between the sites": {"r²SCAN": 0.63, "PBEsol": 0.52, "RPBE": 0.61}, "bound to a vacancy on the Si site": {"r²SCAN": 0.0, "PBEsol": 0.0, "RPBE": 0.0}, "bound to a vacancy on the Rh site": {"r²SCAN": 2.1, "PBEsol": 2.04, "RPBE": 1.9}}, "at the bound that is rich in Si": {"between the sites": {"r²SCAN": 0.71, "PBEsol": 0.81, "RPBE": 0.7}, "bound to a vacancy on the Si site": {"r²SCAN": 2.27, "PBEsol": 2.61, "RPBE": 2.08}, "bound to a vacancy on the Rh site": {"r²SCAN": 0.0, "PBEsol": 0.0, "RPBE": 0.0}}, "halfway between those": {"between the sites": {"r²SCAN": 0.0, "PBEsol": 0.0, "RPBE": 0.0}, "bound to a vacancy on the Si site": {"r²SCAN": 0.47, "PBEsol": 0.64, "RPBE": 0.38}, "bound to a vacancy on the Rh site": {"r²SCAN": 0.38, "PBEsol": 0.35, "RPBE": 0.29}}}, "series": ["The resistivity of N between the sites in conductors for wiring (those whose own defects typically add over 60 µΩ·cm per at.%)", "The resistivity of foreign atoms between the sites of RhSi (B20)", "The resistivity of N in place of an atom in conductors for wiring (those whose own defects typically add over 60 µΩ·cm per at.%)", "The resistivity of foreign atoms on the Si site of RhSi (B20)", "The resistivity of foreign atoms on the Rh site of RhSi (B20)"], "structures, in r²SCAN": {"crystal": {"primitive vectors, Å": [[4.6832, 0.0, 0.0], [0.0, 4.6832, 0.0], [0.0, 0.0, 4.6832]], "atoms, Å": ["Si 0.7399 1.6017 3.0815", "Si 1.6017 3.0815 0.7399", "Si 3.0815 0.7399 1.6017", "Si 3.9433 3.9433 3.9433", "Rh 3.9685 3.0563 1.6269", "Rh 3.0563 1.6269 3.9685", "Rh 1.6269 3.9685 3.0563", "Rh 0.7147 0.7147 0.7147"], "supercell, in primitive vectors": [[3, 0, 0], [0, 3, 0], [0, 0, 3]]}, "N between the sites": {"place in the crystal, Å": [-0.701, 1.473, 2.346], "nearest atoms, from there": ["N 0 0 0", "Si -0.969 -1.038 -0.984", "Si 1.523 0.102 0.838", "Rh -0.019 1.813 -0.879", "Rh -1.057 0.222 1.806", "Rh 1.465 -0.724 -1.724", "Si -0.056 -2.3 1.651", "Si -0.056 2.5 1.649", "Rh -0.919 0.17 -3.09", "Rh 0.01 -3.164 -0.728", "Rh 2.33 -2.195 0.724", "Si -2.376 1.643 -1.623", "Rh -2.352 -2.216 0.738", "Si 2.355 1.666 -1.636", "Si -3.249 0.123 0.755", "Rh 2.257 2.427 0.727", "Rh 1.39 -0.78 3.059", "Rh -2.333 2.514 0.698", "Rh -3.231 -0.734 -1.608", "Si -0.013 -2.229 -3.119", "Si 3.783 -0.727 -0.757", "Si -0.044 2.548 -3.17", "Rh 3.79 0.137 1.633", "Si -0.909 -0.747 3.997", "Si 2.296 1.6 3.099", "Si 2.317 -3.078 -1.611", "Si -0.936 4.023 -0.774"]}, "N bound to a vacancy on the Si site": {"place in the crystal, Å": [0.74, 1.602, 3.081], "nearest atoms, from there": ["N -0.682 -1.084 0.615", "Rh 0.914 -2.227 -0.068", "Rh -1.479 1.474 -1.498", "Rh 2.403 0.034 0.919", "Rh 0.913 2.427 -0.053", "Rh -2.455 0.125 0.889", "Rh 0.101 -0.907 2.461", "Rh -0.083 -0.924 -2.457", "Si 0.811 1.42 -2.265", "Si 2.281 -0.785 -1.441", "Si -1.419 2.306 0.803", "Si 0.859 1.458 2.267", "Si -2.32 -0.812 -1.468", "Si -1.662 -2.467 0.888", "Rh -1.435 1.427 3.23", "Rh 3.24 1.467 -1.452", "Rh -1.457 -3.277 -1.44", "Si 3.203 -2.316 0.854", "Si 0.86 -3.191 -2.339", "Si 3.204 2.343 0.862", "Si -2.371 -0.843 3.211", "Si 0.886 -3.227 2.388", "Si 2.404 -0.841 3.23", "Rh 2.309 0.035 -3.783", "Rh -0.024 3.794 2.319", "Rh -3.821 -2.315 -0.046", "Rh -0.029 3.803 -2.379"]}, "N bound to a vacancy on the Rh site": {"place in the crystal, Å": [3.969, 3.056, 1.627], "nearest atoms, from there": ["N -1.145 0.315 -0.137", "Si -0.767 -1.463 0.003", "Si -0.852 2.163 -0.1", "Si 2.291 -0.025 -0.831", "Si 1.392 -1.414 1.455", "Si 0.032 0.849 2.448", "Si 0.012 0.903 -2.555", "Rh 1.327 -2.252 -0.882", "Rh 1.396 2.221 -0.955", "Rh 2.261 0.88 1.414", "Si -2.588 0.077 -1.115", "Rh -2.322 0.886 1.535", "Rh -0.923 -1.394 2.406", "Rh -0.857 -1.405 -2.469", "Si 1.43 3.178 1.423", "Si 1.467 -1.443 -3.243", "Si -3.231 -1.473 1.478", "Rh -3.152 -2.259 -0.862", "Rh -0.873 3.192 2.312", "Rh -0.917 3.212 -2.324", "Rh -3.3 2.382 -0.891", "Rh 2.373 0.912 -3.303", "Rh -2.364 0.929 -3.307", "Si -0.033 -3.788 2.272", "Si 3.789 -2.311 -0.021", "Si -0.033 -3.789 -2.313", "Si 3.778 2.348 -0.029"]}}, "run_times": ["r²SCAN relaxation of the perfect crystal in our DFT code (8 atoms): 20 s on 8 vCPUs (AMD EPYC).", "r²SCAN relaxations from several starts, without symmetry, in our DFT code, 3 runs (64 to 65 atoms): 1,017 to 2,965 s each on 16 vCPUs (AMD EPYC, Intel Xeon 6975P-C, Intel Xeon Platinum 8488C).", "r²SCAN search for lower electronic states in our DFT code, 3 runs (64 to 65 atoms): 658 to 711 s each on 16 vCPUs (AMD EPYC 9755).", "PBEsol stresses of the perfect crystal, for its volume, in our DFT code (8 atoms): 34 s on 8 vCPUs (AMD EPYC).", "PBEsol search for lower electronic states in our DFT code, 3 runs (64 to 65 atoms): 352 to 401 s each on 16 vCPUs (AMD EPYC 9755, Intel Xeon 6975P-C).", "RPBE stresses of the perfect crystal, for its volume, in our DFT code (8 atoms): 33 s on 8 vCPUs (AMD EPYC).", "RPBE search for lower electronic states in our DFT code, 3 runs (64 to 65 atoms): 252 to 377 s each on 16 vCPUs (AMD EPYC, Intel Xeon 6975P-C).", "r²SCAN relaxation in our DFT code, in which at least one calculation stopped for want of memory, 5 runs: 257 to 1,375 s each on 16 vCPUs (AMD EPYC, Intel Xeon 6975P-C).", "r²SCAN relaxation in our DFT code, 5 runs (216 to 217 atoms): 34 to 39 s each on one H100.", "r²SCAN residual resistivity in our DFT code, 8 runs (64 to 217 atoms): 368 to 3,232 s each on 16 vCPUs (AMD EPYC 9755, Intel Xeon, Intel Xeon 6975P-C, Intel Xeon Platinum 8488C).", "PBEsol residual resistivity in our DFT code, 2 runs (216 to 217 atoms): 948 to 1,415 s each on 16 vCPUs (AMD EPYC, Intel Xeon 6975P-C).", "RPBE residual resistivity in our DFT code (217 atoms): 1,690 s on 16 vCPUs (Intel Xeon 6975P-C).", "LAK stresses of the perfect crystal, for its volume, in our DFT code (8 atoms): 30 s on 8 vCPUs (AMD EPYC).", "LAK residual resistivity in our DFT code, in which at least one calculation stopped for want of memory, 3 runs: 621 to 878 s each on 16 vCPUs (AMD EPYC, AMD EPYC 9755).", "LAK residual resistivity in our DFT code, 2 runs (216 to 217 atoms): 36 to 44 s each on one H100.", "r²SCAN single point on the perfect supercell in our DFT code, 2 runs (64 to 216 atoms): 19 to 53 s each on 16 vCPUs (AMD EPYC).", "PBEsol single point on the perfect supercell in our DFT code (216 atoms): 47 s on 16 vCPUs (AMD EPYC).", "RPBE single point on the perfect supercell in our DFT code (216 atoms): 34 s on 16 vCPUs (AMD EPYC).", "r²SCAN stresses of the perfect crystal, for its volume, in our DFT code (8 atoms): 42 s on 8 vCPUs (AMD EPYC).", "PBEsol residual resistivity in our DFT code, in which at least one calculation stopped for want of memory: 575 s on 16 vCPUs (Intel Xeon 6975P-C).", "PBEsol residual resistivity in our DFT code (216 atoms): 37 s on one H100.", "RPBE residual resistivity in our DFT code, in which at least one calculation stopped for want of memory, 2 runs: 389 to 876 s each on 16 vCPUs (AMD EPYC, AMD EPYC 9755).", "RPBE residual resistivity in our DFT code (216 atoms): 36 s on one H100.", "RPBE residual resistivity in our DFT code (216 atoms): 1,212 s on 32 vCPUs (AMD EPYC 9755).", "LAK residual resistivity in our DFT code (216 atoms): 834 s on 32 vCPUs (AMD EPYC 9755)."]}